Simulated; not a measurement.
{"formula": "TaRuSi", "space_group": "Ima2", "property": "Mössbauer parameters", "of": {"nucleus": "99Ru"}, "method": {"name": "r²SCAN", "program": "dft", "known_error": "In our tests its isomer shifts missed 11 measured ones by 0.06 mm/s on average, of a range of 1.9."}, "notes": ["The parameters are for atoms at rest. Velocities are for the γ ray of 89.4 keV. The coupling is eQVzz, for the excited level's tabulated quadrupole moment Q of +231 mb (Stone, IAEA, INDC(NDS)-0833, 2021). A site's number counts its element's sites in the structure's order.", "The isomer shift is against Ru metal, from the density at the nucleus by a straight line that is fitted to the measured shifts of 11 sites. Four of those are complex ions, which we calculated in salts of our own choice. We haven't compared this nucleus's calculated couplings with measured ones.", "Spin–orbit coupling is left out, which can move the gradients at and beside Ta. In our tests it moved some heavy elements' by next to nothing, and Bi's in Bi₂Se₃ by over half.", "The remaining notes are on the crystal's structure and ground state.", "A real form can lie above another if it is made at high pressure or temperature. DFT can also misrank two forms, as r²SCAN puts rutile above anatase, and hcp Co above bcc."], "caution": "The crystal's structure or ground state is in some doubt; see the notes after the results.", "values": {"sites": {"Ru1": {"isomer_shift_mm_per_s": -0.22, "quadrupole_coupling_mm_per_s": -0.25, "Vzz_1e21_V_per_m2": -3.24, "asymmetry": 0.18, "Vzz_axis": "at 46° to its shortest bond (to Si)"}, "Ru2": {"isomer_shift_mm_per_s": -0.22, "quadrupole_coupling_mm_per_s": -0.12, "Vzz_1e21_V_per_m2": -1.61, "asymmetry": 0.67, "Vzz_axis": "at 24° to its shortest bond (to Si)"}}, "mean_isomer_shift_mm_per_s": -0.22}, "structure": {"cell": {"a": 7.257, "b": 11.135, "c": 6.468}, "sites": [["Ta", "4b", 0.25, 0.0009, 0], ["Ta", "4b", 0.25, 0.2192, 0.3613], ["Ta", "4b", 0.25, 0.6963, 0.8755], ["Ru", "4a", 0, 0, 0.3326], ["Ru", "8c", 0.0331, 0.6242, 0.2044], ["Si", "4b", 0.25, 0.0286, 0.5838], ["Si", "8c", 0.0034, 0.6669, 0.5798]], "relaxed_in": "r²SCAN", "starting_structure": "a calculated one from the Materials Project"}, "ground_state": {"method": "r²SCAN", "program": "dft", "energy_above_hull_meV_per_atom": 28, "magnetic_order": "none"}, "notes_on_the_results": {"notes": ["By Löwdin's projections, Ru1's d orbitals hold 7.41 electrons, and dxy + dx²−y² − (dxz + dyz)/2 − dz² is −0.23, with z along the axis of Vzz; Ru2's d orbitals hold 7.40 electrons, and dxy + dx²−y² − (dxz + dyz)/2 − dz² is +0.03, with z along the axis of Vzz. These counts move charge from anions to cations, so they compare only between sites with like neighbours, and to about 0.03 electron. A positive imbalance makes Vzz more positive, but uneven p orbitals, which aren't counted, often outweigh it.", "The remaining notes are on the crystal's structure and ground state.", "The crystal lies 28 meV per atom above another structure of this formula, one built by analogy with a form of TaFeSi, in space group Pnma."]}, "run_times": {"this_property": ["r²SCAN single point with electric field gradients, 2 runs (18 atoms): 20 s (384 k-points) and 36 s (720 k-points) on 16 vCPUs (AMD EPYC).", "r²SCAN single point (18 atoms, 384 k-points): 28 s on 16 vCPUs (AMD EPYC).", "Together these used 22 vCPU-minutes."]}}